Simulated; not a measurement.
{"formula": "NiAuSe4", "space_group": "P2/m", "property": "electric field gradients and quadrupole couplings", "method": {"name": "r²SCAN", "program": "our DFT code", "known_error": "These runs use our DFT code's usual PAW data, as the ground state did."}, "notes": ["The gradients are for atoms at rest. Vzz is the tensor's principal value of largest size. A coupling is the size of eQVzz/h, for the isotope's tabulated quadrupole moment Q (Stone, IAEA, INDC(NDS)-0833, 2021). A site's number counts its element's sites in the structure's order.", "Spin–orbit coupling is left out, which can move the gradients at and beside Au. In our tests it moved some heavy elements' by next to nothing, and Bi's in Bi₂Se₃ by over half.", "The gradients are those of the magnetic state, whose order, uneven filling of the orbitals or slight distortion can give a site a gradient or an asymmetry that the structure's symmetry forbids. Where it makes a site's atoms differ, the largest is given. An NQR line leaves out the hyperfine field of that order, which would split it.", "The remaining notes are on the crystal's structure and ground state.", "Without a U, r²SCAN can turn an insulating sulfide or selenide with moments into a metal, as r²SCAN did GaV₄S₈ in our tests, though most such metals had no gap in HSE06 either.", "r²SCAN can give a metal moments that are too large, or that the real one lacks, and can choose the wrong order."], "caution": "Some of these results are doubtful; see the notes after them.", "values": {"sites": {"Ni": {"Vzz_1e21_V_per_m2": -1.11, "asymmetry": 0.86, "isotope": "61Ni", "quadrupole_coupling_size_MHz": 4.35, "highest_NQR_line_MHz": 2.43}, "Au": {"Vzz_1e21_V_per_m2": 23.8, "asymmetry": 0.36, "Vzz_axis": "at 89° to its shortest bond (to Se)", "isotope": "197Au", "quadrupole_coupling_size_MHz": 315, "highest_NQR_line_MHz": 161}, "Se1": {"Vzz_1e21_V_per_m2": -17.4, "asymmetry": 0.17}, "Se2": {"Vzz_1e21_V_per_m2": 35.7, "asymmetry": 0.25}}}, "structure": {"cell": {"a": 4.894, "b": 3.691, "c": 7.164, "beta": 88.73}, "sites": [["Ni", "1a", 0, 0, 0], ["Au", "1f", 0, 0.5, 0.5], ["Se", "2m", 0.208, 0, 0.6848], ["Se", "2n", 0.3025, 0.5, 0.0987]], "relaxed_in": "r²SCAN", "starting_structure": "a calculated one from the Alexandria database"}, "ground_state": {"method": "r²SCAN", "program": "our DFT code", "energy_above_hull_meV_per_atom": 11, "magnetic_order": "ferromagnetic"}, "notes_on_the_results": {"notes": ["By Löwdin's projections in our DFT code, Au's d orbitals hold 9.45 electrons, and dxy + dx²−y² − (dxz + dyz)/2 − dz² is −0.35, with z along the axis of Vzz. These counts move charge from anions to cations, so they compare only between sites with like neighbours, and to about 0.03 electron. A positive imbalance makes Vzz more positive, but uneven p orbitals, which aren't counted, often outweigh it.", "The gradient at Au is less sure than the known error says. Those of linear gold(I) were 11 to 38% too small, and those of square-planar gold(III) up to 1.9 mm/s off, most of all where the measured one is near zero.", "The gradient at Ni is less sure than the known error says. In our repeats of gradients over 0.3 × 10²¹ V/m² that passed our other checks, our DFT code's and VASP's sizes differed by over a quarter at 17 of 48 sites of Ni, against 4% of the sites of most other elements.", "At Ni, Se1 and Se2, a coarser mesh of k-points may change the gradient by up to a quarter, or by 0.04 × 10²¹ V/m² where it is small.", "Where the asymmetry is near 1, Vzz's sign and axis say little."]}, "run_times": {"this_property": ["Our DFT code, r²SCAN single point with electric field gradients (6 atoms, 3,094 k-points, spin-polarised): 3.1 min on 16 vCPUs (Intel Xeon).", "Our DFT code, r²SCAN single point with electric field gradients on a coarser k-mesh as a check (6 atoms, 1,404 k-points, spin-polarised): 63 s on 16 vCPUs (Intel Xeon).", "Our DFT code, r²SCAN single point (6 atoms, 768 k-points, spin-polarised): 47 s on 16 vCPUs (AMD EPYC).", "Together these used 80 vCPU-minutes."]}}